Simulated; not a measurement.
{"formula": "Ba2Ni", "space_group": "P4_2/mnm", "property": "plasma frequency and Fermi velocity", "method": {"name": "r²SCAN", "program": "The DFT code and BoltzTraP2 26.3.1", "known_error": "In our tests on 28 metals, its plasma frequencies missed the measured ones by 13% in the median and were mostly too high, most of all in the magnets Fe and FeSn, at 1.7 and 2.6 times the measured."}, "notes": ["BoltzTraP2 interpolated the bands from 225 irreducible k-points. The sums over the Fermi surface are at 300 K, without spin–orbit coupling. The plasma frequency is Drude's, unscreened. All electrons are taken to have one mean free path λ, which isn't calculated. Correlations that make electrons heavier are left out."], "values": {"plasma_frequency_eV": 2.01, "rms_fermi_velocity_1e5_m_per_s": 4.1, "resistivity_times_mean_free_path_1e-16_ohm_m2": 51.1, "lowest_plasma_frequency_eV": 1.94, "highest_plasma_frequency_eV": 2.05, "resistivity_times_mean_free_path_along_best_axis_1e-16_ohm_m2": 49.1, "resistivity_times_mean_free_path_along_worst_axis_1e-16_ohm_m2": 55.5}, "structure": {"cell": {"a": 7.384, "c": 4.567}, "sites": [["Ba", "4f", 0.3004, 0.3004, 0], ["Ni", "2a", 0, 0, 0]], "relaxed_in": "r²SCAN", "starting_structure": "a calculated one from the Open Quantum Materials Database"}, "ground_state": {"method": "r²SCAN", "program": "dft", "energy_above_hull_meV_per_atom": 100, "magnetic_order": "none"}, "notes_on_the_results": {"notes": ["The plasma frequency is 2.05 eV in the ab plane and 1.94 along c, with a root mean square of 2.01. On their own k-mesh, these sums have 0.38 states per eV and atom at the Fermi level.", "The resistivity times λ is 49.1 × 10⁻¹⁶ Ω m² in the ab plane and 55.5 along c, with a harmonic mean of 51.1.", "The remaining notes are on the crystal's structure and ground state.", "Another structure of this formula, one from Alexandria in space group C2/m, lies 70 meV per atom below the crystal."]}, "run_times": {"this_property": ["r²SCAN single point with band energies, 2 runs (6 atoms, 180 k-points): 23 s (bands at 42 k-points) and 27 s (bands at 100 k-points) on 4 vCPUs (Intel Xeon).", "r²SCAN single point with band energies, 3 runs (6 atoms, 180 k-points): from 11 s (bands at 320 k-points) to 16 s (bands at 225 k-points) on 16 vCPUs (Intel Xeon), summing to 40 s.", "BoltzTraP2, band interpolation and Boltzmann transport, 3 runs (6 atoms, 4 bands): from 2 s (100 irreducible k-points) to 3 s (225 irreducible k-points) on 4 vCPUs (AMD EPYC), summing to 8 s.", "Together these used 15 vCPU-minutes."]}}